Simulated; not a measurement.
{"formula": "SrPt4Ge12", "space_group": "Im-3", "property": "vacancy", "of": {"defect": "Pt vacancy", "ends_as": "Ge on Pt's site beside a vacancy of Ge", "charge": 0}, "method": {"name": "r²SCAN supercell, relaxed in a fixed cell", "program": "dft", "known_error": "In 25 pure metals the vacancy's energy was 0.3 eV from the measured one on average and up to 1.1 eV off; no alloy or metallic compound was checked, and of magnetic compounds only two oxides, whose O vacancies were 0.3 and 0.9 eV too high."}, "notes": ["It is in a supercell of 68 atoms that repeats every 12.3 Å.", "In the compound the chemical potential of Pt is at most its element's, and wherever it is lower, the vacancy costs less by as much.", "The values leave out spin–orbit coupling."], "values": {"formation_energy_with_its_atom_put_in_its_element_eV": 2.44, "the_same_with_no_atom_moved_eV": 3.52, "element_as": "fcc Pt (space group Fm-3m)", "change_of_net_moment_muB": 0.0}, "structure": {"cell": {"a": 8.682}, "sites": [["Sr", "2a", 0, 0, 0], ["Pt", "8c", 0.25, 0.25, 0.25], ["Ge", "24g", 0, 0.1504, 0.3551]], "relaxed_in": "r²SCAN", "starting_structure": "a calculated one from the Materials Cloud three-dimensional crystals database, as copied in the data set Massive Atomic Diversity"}, "ground_state": {"method": "r²SCAN", "program": "dft", "energy_above_hull_meV_per_atom": 21, "magnetic_order": "none"}, "notes_on_the_results": {"notes": ["Relaxing moves the nearest atoms: 6 Ge by between 2.36 Å inwards and 0.14 Å outwards. One Ge atom moves into the empty site and leaves its own, so the defect is an antisite beside a vacancy of Ge. The distances that shorten by 0.4 Å or more, to under 3.6 Å, are 1 Ge–Ge from 5.02 to 2.50 Å, 2 Ge–Ge from 3.29 to 2.59 Å and 2 Ge–Ge from 3.79 to 2.61 Å.", "A learned potential (PET-OMat) gave DFT its first guess. It also pushed the atoms around this vacancy to look for other minima, and the lowest that it reached in that way led DFT to the form that counts. Such a search can miss a still lower one. Also relaxed: the same site from its first guess, 0.98 eV higher (its largest move is Ge's 0.10 Å). That comparison is only on the relaxation's coarser k-points."]}, "run_times": {"this_property": ["The learned potential PET-OMat, relaxations of a supercell with a vacancy (67 atoms, 1 defect position): 41 s on 16 vCPUs (Intel Xeon).", "r²SCAN relaxation in a fixed cell, 3 runs (16 k-points): from 31 s (67 atoms, 8 steps) to 3.1 min (67 atoms, 10 steps) on 16 vCPUs, summing to 4.8 min.", "r²SCAN single point, 7 runs: from 29 s (17 atoms, 500 k-points) to 5.5 min (67 atoms, 5×5×5 k-mesh) on 16 vCPUs, summing to 11 min.", "r²SCAN single point (17 atoms, 4×4×4 k-mesh): 6 s on 4 vCPUs (AMD EPYC).", "Together these used 4.5 vCPU-hours.", "Its runs, timed or not, include those on the perfect crystal, but not any shared ones behind its element's energy."]}}